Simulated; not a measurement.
{"formula": "Rb5TlI6", "space_group": "C2/m", "property": "refractive index and optical absorption", "method": {"name": "r²SCAN with spin–orbit coupling, by independent particles, with the shift that would give HSE06's gap without the coupling, and without excitons, local fields or phonons", "program": "dft", "known_error": "In our tests it missed 15 measured gaps of compounds of Tl, Pb or Bi by 0.4 eV on average, mostly too low, and eight refractive indices were 4% too high."}, "notes": ["Each transition is smeared by 0.1 eV, which limits how well an onset is placed.", "In our tests on five halides of Tl or Pb, HSE06's gap with the coupling was 0.4 to 1.0 eV narrower than the measured one.", "The remaining notes are on the crystal's structure and ground state.", "Without spin–orbit coupling, the gap in r²SCAN+rVV10 of a halide of Tl or Pb is typically about 10% too narrow.", "With spin–orbit coupling a gap in r²SCAN+rVV10 is usually too narrow, so it needn't be nearer the real one than the gap without."], "values": {"refractive_index_at_long_wavelengths": 1.8, "electronic_permittivity": 3.26, "refractive_index_at_589_nm": 1.86, "birefringence_at_long_wavelengths": 0.001, "birefringence_at_589_nm": 0.001, "abbe_number": 18, "onset_of_direct_absorption_at_1_per_μm_eV": 4.2, "onset_above_band_gap_eV": 0.02, "onset_of_direct_absorption_at_10_per_μm_eV": 4.21, "direct_absorption_at_589_nm_per_μm": 0, "efficiency_of_an_ideal_solar_cell_0.5_μm_thick_by_direct_absorption_percent": 0.0}, "structure": {"cell": {"a": 8.87, "b": 15.367, "c": 8.872, "beta": 109.48}, "sites": [["Rb", "2a", 0, 0, 0], ["Rb", "4g", 0, 0.3317, 0], ["Rb", "4h", 0, 0.1662, 0.5], ["Tl", "2d", 0, 0.5, 0.5], ["I", "4i", 0.2563, 0, 0.7465], ["I", "8j", 0.2448, 0.3368, 0.7454]], "relaxed_in": "r²SCAN+rVV10", "starting_structure": "a calculated one from the Alexandria database"}, "ground_state": {"method": "r²SCAN+rVV10", "program": "dft", "energy_above_hull_meV_per_atom": 6, "magnetic_order": "none"}, "notes_on_the_results": {"notes": ["Every transition is moved up by 0.35 eV, which without the coupling would make the least direct gap 4.72 eV, as in HSE06. The coupling narrows r²SCAN's least direct gap by 0.52 eV, to 3.85 eV, which the shift makes 4.20 eV. It narrows r²SCAN's band gap by 0.54 eV, and the same change turns the 4.72 eV in HSE06 into 4.18 eV.", "Up to 11 eV, the mean ε₂, smoothed by 0.1 eV, has 5 peaks, of which the lowest in energy and the most prominent are 2.2 at 4.3 eV, 2.5 at 4.8 eV, 3.5 at 5.8 eV and 4.1 at 6.9 eV.", "Without the coupling, by the same functional and shift, absorption would reach 1 per μm at 4.73 eV, which is 0.01 eV above its band gap of 4.72 eV; the index at 589 nm would be 1.84; the Abbe number would be 21.1; a film's efficiency would be 0.0%."]}, "run_times": {"this_property": ["r²SCAN single point, 2 runs (12 atoms): 12 s (3×3×3 k-mesh) and 25 s (80 k-points) on 4 vCPUs (Intel Xeon).", "r²SCAN single point with band energies (12 atoms, 3×3×3 k-mesh, bands at 49 k-points): 9 s on 16 vCPUs (AMD EPYC).", "r²SCAN single point with band energies (12 atoms, 3×3×3 k-mesh, bands at 23 k-points): 23 s on 4 vCPUs (Intel Xeon).", "HSE06 single point with band energies (12 atoms, 12 k-points, bands at 5 k-points): 43 s on 16 vCPUs (Intel Xeon).", "r²SCAN+SOC single point with band energies (12 atoms, 3×3×3 k-mesh, with a search for the band edges over many further k-points): 19 s on 16 vCPUs (AMD EPYC).", "r²SCAN+SOC single point with independent-particle optics (12 atoms, 36 k-points, 288-point k-mesh for the optics, 346 bands): 3.7 min on 16 vCPUs (AMD EPYC).", "r²SCAN single point with independent-particle optics (12 atoms, 36 k-points, 288-point k-mesh for the optics, 173 bands): 32 s on 16 vCPUs (AMD EPYC).", "r²SCAN single point with independent-particle optics (12 atoms, 36 k-points, 173 bands, k·p interpolation between the k-points): 3.5 min on 4 vCPUs (Intel Xeon).", "Together these used 1.7 vCPU-hours."]}}